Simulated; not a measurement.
{"formula": "Y3Pd4P4", "space_group": "Immm", "property": "relaxed structure and formation energy", "method": {"name": "r²SCAN", "program": "dft", "known_error": "On compounds other than oxides and halides in our tests, it missed measured formation enthalpies by 0.06 eV per atom and volumes by 1.6% on average. Its competing phases and elements may have used any of our builds. Put on one zero, their energies agreed within 0.13 meV per atom in nine of ten, but about one magnetic run in fifty ended in another state."}, "notes": ["A learned potential took the relaxation's first steps, and DFT finished it. No distortion of lower symmetry was looked for, except any that an order of spins or orbitals brings, so the crystal may be unstable against one.", "The hull is built from a list of measured and predicted phases of these elements, in the same method. Most of those were relaxed by a learned potential and then loosely by DFT, which in a few left the potential's cell as it was.", "In our tests the cohesive energies of 22 transition metals missed by 0.4 eV per atom on average, and a compound carries its elements' errors in proportion.", "The states at the Fermi level are averaged over about 0.1 eV.", "A label such as Y1 counts that element's sites, in the structure's order.", "The formation energy is relative to hcp Y (ferromagnetic in r²SCAN, unlike the real metal; the moments lower that metal by about 40 meV per Y atom), fcc Pd (ferromagnetic in r²SCAN, unlike the real metal; the moments lower that metal by about 10 meV per Pd atom) and black P (measured enthalpies usually start from red P or else from white P, which lies higher).", "Our list of phases has no other structure of this formula, so none was compared."], "structure": {"cell": {"a": 3.979, "b": 7.109, "c": 13.507}, "sites": [["Y", "2a", 0, 0, 0], ["Y", "4j", 0.5, 0, 0.3773], ["Pd", "8l", 0, 0.3023, 0.3266], ["P", "4h", 0, 0.2079, 0.5], ["P", "4i", 0, 0, 0.2193]], "relaxed_in": "r²SCAN", "before_relaxation": {"source": "a calculated one from the Alexandria database", "space_group": "Immm", "cell": {"a": 4.066, "b": 6.986, "c": 13.543}, "sites": [["Y", "2a", 0, 0, 0], ["Y", "4j", 0.5, 0, 0.3736], ["Pd", "8l", 0, 0.3013, 0.3303], ["P", "4h", 0, 0.1894, 0.5], ["P", "4i", 0, 0, 0.2169]]}}, "values": {"formation_energy_eV_per_atom": -1.197, "energy_above_hull_meV_per_atom": 67, "cohesive_energy_eV_per_atom": 5.04, "band_gap_eV": 0.0, "states_at_fermi_level_per_eV_per_atom": 0.39, "unenhanced_sommerfeld_coefficient_mJ_per_K2_per_mol_of_atoms": 0.92, "density_g_per_cm3": 7.09, "volume_Å3_per_atom": 17.37, "magnetic_order": "none", "dimensions_of_bonding": 3, "is_polar": false, "nearest_neighbours_Å": {"Pd–P": 2.44, "Y–P": 2.88}, "neighbours": {"Y1": "6 P (4 at 2.88 and 2 at 2.96 Å) and 8 Pd at 3.38 Å [YP₆ octahedron]", "Y2": "6 P (2 at 2.92 and 4 at 2.98 Å), 6 Pd (4 at 3.01 and 2 at 3.09 Å) and 1 Y at 3.31 Å [distorted YP₆ trigonal prism; 2 more P at 3.79 Å]", "Pd": "4 P (1 at 2.44, 2 at 2.51 and 1 at 2.59 Å), 3 Pd (1 at 2.81 and 2 at 2.96 Å) and 5 Y (2 at 3.01, 1 at 3.09 and 2 at 3.38 Å) [PdP₄ tetrahedron, angles 105 to 113°]", "P1": "2 Pd at 2.44 Å (148° apart) and 6 Y (2 at 2.88 and 4 at 2.98 Å)", "P2": "6 Pd (4 at 2.51 and 2 at 2.59 Å) and 3 Y (2 at 2.92 and 1 at 2.96 Å)"}, "lowest_mixture_of_other_formulas": [{"formula": "YPd4P2", "space_group": "Pnma", "share_of_atoms": 0.636, "formation_energy_eV_per_atom": -0.917, "structure_is_by_analogy": true}, {"formula": "YP", "space_group": "Fm-3m", "share_of_atoms": 0.364, "formation_energy_eV_per_atom": -1.872, "structure_is_from": "the Materials Project"}], "energy_above_that_mixture_meV_per_atom": 67}, "notes_on_the_results": {"notes": ["Through its 6 P, Y1 shares edges with 6 Y and 8 Pd, and corners with 12 Y (Y–P–Y 137 to 145°) and 4 Pd. Through its 6 P, Y2 shares faces with 3 Y, edges with 4 Y and 6 Pd, and corners with 6 Y (Y–P–Y 137 to 145°) and 8 Pd. Through its 4 P, Pd shares edges with 5 Y and 3 Pd, and corners with 5 Y and 10 Pd (Pd–P–Pd 105 to 151°).", "Without a learned potential's first steps, DFT ends in a similar structure, which isn't clearly lower.", "No lower state came from starting with parallel spins."]}, "run_times": {"relaxation_and_ground_state": ["The learned potential PET-MAD, first guess at the structure, which DFT may not use (11 atoms): 11 s on 4 vCPUs (AMD EPYC).", "r²SCAN single point, 10 runs (11 atoms): from 11 s (192 k-points, light settings) to 24 s (480 k-points) on 4 vCPUs (AMD EPYC), summing to 2.8 min.", "r²SCAN relaxation, 2 runs (11 atoms): 11 s (192 k-points, 7 steps) and 14 s (225 k-points, 6 steps) on 16 vCPUs (AMD EPYC).", "r²SCAN relaxation (11 atoms, 80 k-points, 4 steps): 14 s on 4 vCPUs (AMD EPYC).", "r²SCAN single point with band energies (11 atoms, 240 k-points, bands at 193 k-points): 10 s on 16 vCPUs (AMD EPYC).", "Together these used 22 vCPU-minutes."]}}